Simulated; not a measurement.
{"formula": "Ca4O(PO4)2", "space_group": "P2_1", "property": "refractive index and optical absorption", "method": {"name": "r²SCAN by independent particles, moved to HSE06's gap, without excitons, local fields, phonons or spin–orbit coupling", "program": "dft", "known_error": "In our tests on 54 crystals with direct gaps over 1.2 eV, it missed the refractive index measured below the gap by 3% on average, while Abbe numbers were about a quarter too high, and absorption near the edge was often only half the measured."}, "notes": ["The onsets share the error of HSE06's gap. In our tests on 19 crystals other than halides to which it gave over 6 eV, HSE06 missed the measured gap, mostly an edge of absorption, by 0.65 eV on average, and was usually too narrow.", "The remaining notes are on the crystal's structure and ground state.", "The gap in r²SCAN is typically 20 to 30% too narrow, by our tests."], "structure": {"cell": {"a": 6.999, "b": 11.944, "c": 9.432, "beta": 90.85}, "sites": [["Ca", "2a", 0.0133, 0, 0.3628], ["Ca", "2a", 0.0324, 0.7748, 0.8935], ["Ca", "2a", 0.2301, 0.2348, 0.4683], ["Ca", "2a", 0.248, 0.5098, 0.0127], ["Ca", "2a", 0.2583, 0.0395, 0.7436], ["Ca", "2a", 0.2708, 0.7312, 0.2526], ["Ca", "2a", 0.4675, 0.2297, 0.1027], ["Ca", "2a", 0.4867, 0.9848, 0.4127], ["P", "2a", 0.2319, 0.3229, 0.7852], ["P", "2a", 0.239, 0.008, 0.0895], ["P", "2a", 0.2368, 0.4726, 0.3198], ["P", "2a", 0.2904, 0.7571, 0.6248], ["O", "2a", 0.0425, 0.2985, 0.7064], ["O", "2a", 0.0797, 0.5491, 0.2612], ["O", "2a", 0.0825, 0.958, 0.9929], ["O", "2a", 0.096, 0.6955, 0.6263], ["O", "2a", 0.1653, 0.1172, 0.1596], ["O", "2a", 0.2089, 0.4347, 0.4745], ["O", "2a", 0.2288, 0.2952, 0.9446], ["O", "2a", 0.2309, 0.0592, 0.5099], ["O", "2a", 0.2476, 0.3655, 0.227], ["O", "2a", 0.2645, 0.6932, 0.0156], ["O", "2a", 0.2705, 0.4509, 0.774], ["O", "2a", 0.2901, 0.9293, 0.2137], ["O", "2a", 0.2891, 0.8419, 0.75], ["O", "2a", 0.3276, 0.8143, 0.4835], ["O", "2a", 0.3851, 0.2528, 0.7113], ["O", "2a", 0.4137, 0.0373, -0.0014], ["O", "2a", 0.4218, 0.5406, 0.314], ["O", "2a", 0.4585, 0.6748, 0.6578]], "relaxed_in": "r²SCAN", "starting_structure": "a measured one from the Crystallography Open Database"}, "values": {"refractive_index_at_long_wavelengths": 1.67, "electronic_permittivity": 2.78, "refractive_index_at_589_nm": 1.68, "birefringence_at_long_wavelengths": 0.008, "birefringence_at_589_nm": 0.008, "abbe_number": 65, "onset_of_direct_absorption_at_1_per_μm_eV": 6.57, "onset_above_band_gap_eV": 0.38, "onset_of_direct_absorption_at_10_per_μm_eV": 7.73, "direct_absorption_at_589_nm_per_μm": 0, "efficiency_of_an_ideal_solar_cell_0.5_μm_thick_by_direct_absorption_percent": 0.0}, "measured": ["Measured: refractive index 1.651 (at 589 nm, middle principal value).", "Measured: refractive index 1.645 (monoclinic (hilgenstockite), at 589 nm, middle principal value).", "Measured: refractive index 1.65 (at 589 nm, least principal value)."], "ground_state": {"method": "r²SCAN", "program": "dft", "energy_above_hull_meV_per_atom": 0, "magnetic_order": "none"}, "notes_on_the_results": {"notes": ["Every transition is moved up by 1.05 eV, which makes the least direct gap 6.19 eV, as in HSE06. That is also its band gap.", "The transition across r²SCAN's least direct gap, at Γ, is weak: its Kane energy 2|p|²/m is 0.16 eV, as a mean over polarisations. That is summed over the 2 transitions within about 0.03 eV of the lowest. The first transition at that point whose mean Kane energy is 1 eV or more lies 2.10 eV higher.", "Direct absorption that is under 1 per μm, but can still matter in a thick piece, begins at the least direct gap of 6.19 eV.", "Some polarisation reaches 1 per μm at 6.49 eV, and at 6.64 eV all of them do, a spread of 0.16 eV. The first polarisation lies along b and the last at 27° from c, 90° apart.", "Up to 13 eV, the mean ε₂, smoothed by 0.1 eV, has a peak of 3.9 at 10.9 eV."]}, "run_times": {"this_property": ["HSE06 single point with band energies (60 atoms, 8 k-points, bands at 4 k-points): 79 s on 32 vCPUs (AMD EPYC).", "r²SCAN single point with independent-particle optics, 2 runs (60 atoms, 24 k-points): 71 s (1 k-point for the optics, 189 empty bands) and 36 min (252 empty bands, k·p interpolation between the k-points) on 16 vCPUs (AMD EPYC).", "Together these used 11 vCPU-hours."]}}